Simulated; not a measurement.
{"formula": "EuPdSb", "space_group": "Pnma", "property": "Mössbauer parameters", "of": {"nucleus": "121Sb"}, "method": {"name": "r²SCAN", "program": "dft", "known_error": "In our tests its isomer shifts missed 16 measured ones by 0.5 mm/s on average, and its quadrupole couplings missed 83 measured ones of various elements, three of them Sb's, by 10% in the median."}, "notes": ["The parameters are for atoms at rest. Velocities are for the γ ray of 37.13 keV. The coupling is eQVzz, for the ground level's tabulated quadrupole moment Q of −543 mb (Stone, IAEA, INDC(NDS)-0833, 2021).", "The hyperfine field rests on the calculated magnetic order, leaves out its orbital and dipolar parts, and isn't given as a value. At Sb in Pd₂MnSb it was 15% too large (Phys. Rev. C 13, OSTI 7362589).", "The isomer shift is against InSb, from the density at the nucleus by a straight line that is fitted to the measured shifts of 16 sites. In our tests that line put InSb itself at +0.47 mm/s, and not at zero. How well it ranks similar crystals hasn't been tested.", "Spin–orbit coupling is left out, which can move the gradients at and beside Eu and Sb. In our tests it moved some heavy elements' by next to nothing, and Bi's in Bi₂Se₃ by over half.", "The gradients are those of the magnetic state, whose order, uneven filling of the orbitals or slight distortion can give a site a gradient or an asymmetry that the structure's symmetry forbids.", "The remaining notes are on the crystal's structure and ground state.", "r²SCAN can make the volume of a compound of divalent Eu 5% too small.", "A non-collinear magnetic order, of which none was calculated, may be lower.", "r²SCAN puts europium's filled 4f states too high, which often closes a gap.", "r²SCAN can choose the wrong magnetic order in a metal."], "caution": "The crystal's structure or ground state is in some doubt; see the notes after the results.", "values": {"sites": {"Sb": {"isomer_shift_mm_per_s": 1.46, "quadrupole_coupling_mm_per_s": -4.03, "Vzz_1e21_V_per_m2": 9.18, "asymmetry": 0.37, "Vzz_axis": "at 70° to its shortest bond (to Pd)", "contact_hyperfine_field_T": null}}}, "structure": {"cell": {"a": 7.625, "b": 4.701, "c": 7.959}, "sites": [["Eu", "4c", 0.0069, 0.25, 0.2031], ["Pd", "4c", 0.3144, 0.25, 0.9198], ["Sb", "4c", 0.198, 0.25, 0.5929]], "relaxed_in": "r²SCAN", "starting_structure": "a calculated one from the Materials Project"}, "ground_state": {"method": "r²SCAN", "program": "dft", "energy_above_hull_meV_per_atom": 0, "magnetic_order": "antiferromagnetic"}, "notes_on_the_results": {"notes": ["At Sb the calculation gives a contact hyperfine field of size 4.0 T.", "By Löwdin's projections, Sb's valence shell holds 1.45 s and 3.62 p electrons, of which the p orbital along the axis of Vzz holds 1.16 electrons, and the two across it 1.23 each on average. These counts move charge from anions to cations, so they compare only between sites with like neighbours, and to about 0.03 electron. In our tests an imbalance of under 0.2 electron followed the gradient poorly. In a few test crystals an s electron was worth about −19 mm/s of shift, and a p electron +1.", "The remaining notes are on the crystal's structure and ground state.", "Learned potentials relaxed some other structures of this formula and put them higher, and DFT didn't calculate them, so one may still be lower.", "Spin–orbit coupling takes the ground state's density of states at the Fermi level from 0.82 to 1.33 per eV per atom. So large a change may come from a sharp peak, and is then unreliable."]}, "run_times": {"this_property": ["r²SCAN single point with electric field gradients, 2 runs (24 atoms, spin-polarised): 1.9 min (160 k-points) and 4.2 min (336 k-points) on 16 vCPUs (AMD EPYC).", "r²SCAN single point (24 atoms, 192 k-points, spin-polarised): 3.5 min on 16 vCPUs (AMD EPYC).", "Together these used 2.6 vCPU-hours."]}}